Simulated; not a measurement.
{"property": "capture of carriers at a defect's level", "host": "α-Al₂O₃", "formula": "Al2O3", "space_group": "R-3c", "defect": "Ga on a site of Al next to Ga on a site of Al", "symbol": "Ga_Al–Ga_Al", "level": "(+1/0)", "series": ["Capture at the levels of Ga_Al–Ga_Al in α-Al₂O₃", "Capture at the (+1/0) level of Ga_Al in α-Al₂O₃, alone and with a neighbouring defect"], "method": "Every value is calculated by DFT, and not measured, in our plane-wave PAW DFT code. Each is under its method's name: the screened hybrid HSE06; DD-r²SCAN, which is r²SCAN with a share of 1/ε∞ = 0.322 of unscreened exact exchange; the middle-range hybrid HISS; or plain r²SCAN, whose gap is too narrow. The cell has 190 sites, on r²SCAN's lattice, with one mean-value k-point and smooth cutoffs centred on 510 eV (HSE06 and HISS) and 540 eV (DD-r²SCAN and r²SCAN). Each charge's start came from a search of many sites, shapes and spins in r²SCAN and HSE06, on an earlier build. HSE06 relaxed those starts. To find two states that a downhill path joins, one charge's structure is then given the other charge and relaxed. Each method relaxed both states at those spins, and followed each along the line through the minima, with closed shells kept unpolarised. Lower electronic states were searched for at both minima's structures, and not at the other points. The points take a looser SCF tolerance than the default, which moved a test's energy by under 0.2 meV. Where the carrier leaves its orbital on the defect, the difference of the two curves is extended as a straight line. Levels have Kumagai and Oba's correction (Phys. Rev. B 89, 195205), and count from that method's own band edges. The ions beyond the cell are added, as a second vibration that a point charge displaces, to the relaxation energies, Huang–Rhys factors, light, barriers and cross-sections. Cross-sections follow Alkauskas, Yan and Van de Walle (Phys. Rev. B 90, 075202), on each method's anharmonic curves. All take HSE06's electron–phonon coupling with the bands within 26 meV of the edge, uncorrected for the cell's charge, and a point charge's Sommerfeld factor at HSE06's harmonic mean mass. That analysis is by our own code. There is no spin–orbit coupling, dispersion term, vibrational entropy or narrowing of the gap by vibrations.", "lab_check": {"result": "This kind missed most of the marks that were set before it was compared with measurements. Only its levels passed. The figures are HSE06's, mostly for Si, Ge and GaN, and no gate oxide or silicon nitride was checked.", "levels": "Passed in HSE06 and DD-r²SCAN, and missed in the other two. 55 of 57 were found, and missed by 0.13 eV on average (10% of the gap), and by up to 0.67. DD-r²SCAN's missed by 0.13, HISS's by 0.18 and r²SCAN's by 0.28. Differences within a host missed by 0.14 eV, which is 90% of their mean size, though those over 0.2 eV had the right sign in 93% of pairs. The only three in oxides (Ga₂O₃ and ZnO) were all about 0.4 eV too shallow (34 to 71% of their depth). HSE06's gaps of GaN and AlN are 8% too narrow, and the other hybrids' 5 to 16% too wide. Oxides' gaps may be further off.", "relaxation_energies": "Missed. 20 were too large by 0.17 eV on average (53% of the measured mean), as an offset and not a factor, and the other hybrids' were larger still. In GaN about 0.07 eV of that comes from how the measured ones are defined. Changes within a host were good to 28%, and those over 0.1 eV had the right sign in 96% of pairs. Ten phonon energies were 37% too low, largely as they leave out the ions beyond the cell.", "light": "Missed. All 16 energies were too low, by 0.45 eV on average (17%; DD-r²SCAN's missed by 12% and HISS's by 11%) and by up to 1.3 in ZnO, though changes over 0.2 eV within a host all had the right sign. Ten widths in GaN were within 11% on average, but their order was unreliable.", "cross_sections": "Missed badly. 30 of 44 got a value. The 16 that release under three times their relaxation energy were off by a median factor of 10, and by up to 10⁵. The other 14 were off by a median factor of about 6,000, and by up to 10¹⁰ or more, nearly all too low, as were all 7 at attractive centres.", "barriers": "Missed. The cross-sections' own had a value for only 11, which missed by 0.02 eV on average, or as much as their size. Of the 16 classical barriers on the curves, 8 were under 0.1 eV, and the rest were 0.12 to 2.3 eV. So a high barrier or a small cross-section here doesn't show that the real capture is slow."}, "known_error": "A random sample, of 69 levels of 25 defects, was repeated in HSE06 in a cell about twice as large, at one k-point. In gaps over 2 eV the levels moved by 0.3% of the gap on average, the relaxation energies by 1.5% of their mean and the barriers by 5% of theirs. In narrower gaps those were 1.3%, 7% and 27%, the last mostly in a few cases. Cross-sections typically moved under twofold, but at worst by over 10⁵ (in Ge). By the later, fuller set of those repeats, about one in nine distances between the minima, and one in seven Huang–Rhys factors, moved by 10% or more. Searching 26 crossings in all coordinates changed their barriers by about 20% of their mean, and lowered 5 by over 0.1 eV. In a small cell, VASP's HSE06 repeated 172 sums of the two relaxation energies to 0.3% of their mean in the wider gaps, and to 0.5% in the narrower. In one more it ended in another electronic state, and was 55% higher. A barrier that rests on an extended curve is rough. Searching 61 defects again, with three times the random moves, found a lower state at 7 of their 183 stable charges (4%).", "definitions": "Q is the mass-weighted distance along the straight line from the higher charge's minimum (x = 0) to the lower's (x = 1). A charge's relaxation energy is its energy at the other's structure above its own minimum. Its phonon energy is from the cell's curvature along Q about that minimum, and its Huang–Rhys factor counts the phonons in its relaxation. A barrier on the curves is the least classical energy at which the two states meet, with the carrier at its band's edge. Tunnelling or a crossing off the line can make a real activation energy far lower, and a repulsive centre's field adds to it. Marcus's is (released − λ)²/4λ, for the mean relaxation energy λ, where the two are within twofold. A capture is inverted if it releases more than the final charge's relaxation energy. Light's energies are vertical ones, between the level and that band's edge. They're given where they lie in the gap and both charges keep the carrier on the defect, and don't show that it glows. A width is at half height, for a Gaussian. It takes one vibration along the line for all those in the cell, and so is narrower than they would give wherever soft and stiff ones both take part. A cross-section is for direct capture by many phonons alone, into one final structure, and is the coefficient over √(3kT/m), with the density-of-states mass. It leaves out capture through excited or hydrogen-like states, other vibrations, Auger capture and light, so a real one can be far larger. The carrier is taken to be in its band, though many oxides trap holes by themselves. A host's atom between the sites, with an empty site beside it, has sometimes just swung aside by about 1 Å, with its bonds whole. A small v is a vacancy.", "band_gap_eV": {"HSE06": 8.11, "DD-r²SCAN": 10.15, "HISS": 9.45, "r²SCAN": 7.15}, "level_above_valence_band_eV": {"HSE06": 0.2, "DD-r²SCAN": 1.22, "HISS": 0.7}, "distance_between_the_minima_u½Å": {"HSE06": 1.93, "DD-r²SCAN": 2.12, "HISS": 2.13}, "longest_move_of_an_atom_Å": {"HSE06": 0.23, "DD-r²SCAN": 0.17, "HISS": 0.18}, "part_of_each_relaxation_energy_from_ions_beyond_the_cell_eV": 0.39, "states": [{"charge": 1, "net_spin_μB": 1, "structure_in_HSE06": "One Ga lies on a 6-fold site of Al, with 6 O at 1.87 to 2.15 Å. One Ga lies on a 6-fold site of Al, with 6 O at 1.83 to 2.39 Å. Those two atoms are 2.87 Å apart.", "relaxation_is_a_rough_one_from_an_extended_curve_in": "HSE06, DD-r²SCAN and HISS", "relaxation_energy_eV": {"HSE06": 1.19, "DD-r²SCAN": 1.53, "HISS": 1.5}, "phonon_energy_meV": {"HSE06": 43, "DD-r²SCAN": 47, "HISS": 47}, "Huang_Rhys_factor": {"HSE06": 22.0, "DD-r²SCAN": 28.0, "HISS": 27.0}}, {"charge": 0, "net_spin_μB": 0, "structure_in_HSE06": "One Ga lies on a 6-fold site of Al, with 6 O at 1.90 to 2.04 Å. One Ga lies on a 6-fold site of Al, with 6 O at 1.90 to 2.04 Å. Those two atoms are 2.75 Å apart.", "relaxation_energy_eV": {"HSE06": 1.6, "DD-r²SCAN": 1.77, "HISS": 1.77}, "phonon_energy_meV": {"HSE06": 55, "DD-r²SCAN": 53, "HISS": 53}, "Huang_Rhys_factor": {"HSE06": 26.0, "DD-r²SCAN": 29.0, "HISS": 30.0}}], "electron_capture": {"reaction": "Ga_Al–Ga_Al(+1) + e⁻ → Ga_Al–Ga_Al(0)", "centre": "attractive", "energy_released_eV": {"HSE06": 7.91, "DD-r²SCAN": 8.93, "HISS": 8.75}, "barrier_on_the_curves_eV": {"HSE06": "over 2.5", "DD-r²SCAN": "over 2.5", "HISS": "over 2.5"}, "Marcus's_barrier_eV": {"HSE06": "over 2.5", "DD-r²SCAN": "over 2.5", "HISS": "over 2.5"}, "emitted_light_eV": {"HSE06": 6.31, "DD-r²SCAN": 7.16, "HISS": 6.98}, "its_width_at_0_K_eV": {"HSE06": 0.79, "DD-r²SCAN": 0.78, "HISS": 0.78}, "doubts_on_the_cross_section": "In HSE06 the capture releases over three times its relaxation energy, where one vibration gives far too little, and other routes usually take over. An attractive centre often captures much faster through its hydrogen-like states.", "direct_multiphonon_cross_section_at_300_K_cm²": {"HSE06": "under 1e-24", "DD-r²SCAN": "under 1e-24", "HISS": "under 1e-24"}, "in_HSE06": {"coupling_eV_per_u½Å": 0.036, "coupling_taken_at": "Ga_Al–Ga_Al(+1)", "Sommerfeld_factor_at_300_K": 10.0}}, "hole_capture": {"reaction": "Ga_Al–Ga_Al(0) + h⁺ → Ga_Al–Ga_Al(+1)", "centre": "neutral", "energy_released_eV": {"HSE06": 0.2, "DD-r²SCAN": 1.22, "HISS": 0.7}, "barrier_rests_on_an_extended_curve_in": "HSE06 and DD-r²SCAN", "barrier_on_the_curves_eV": {"DD-r²SCAN": 0.02}, "Marcus's_barrier_eV": {"HSE06": 0.26, "DD-r²SCAN": 0.03, "HISS": 0.13}, "absorbed_light_that_frees_the_carrier_eV": {"HSE06": 1.8, "DD-r²SCAN": 2.99, "HISS": 2.47}, "direct_multiphonon_cross_section_at_300_K_cm²": {"HSE06": 5.4e-18, "DD-r²SCAN": 8.1e-15, "HISS": 2.5e-16}, "its_range_among_the_hybrids_in_decades": 3.2, "in_HSE06": {"coupling_eV_per_u½Å": 0.036, "coupling_taken_at": "Ga_Al–Ga_Al(+1)", "Sommerfeld_factor_at_300_K": 1.0, "coefficient_at_300_K_cm³_per_s": 4.3e-11, "cross_section_cm²": {"150 K": 6.7e-19, "450 K": 2.4e-17}, "its_activation_energy_near_300_K_eV": 0.1}}, "agreement_between_methods": {"the_level_lies": {"in the gap's lower half": "HSE06, DD-r²SCAN and HISS"}, "the_lower_barrier_on_the_curves_is": {"the hole's": "HSE06, DD-r²SCAN and HISS"}, "the_electron's_capture_is": {"inverted": "HSE06, DD-r²SCAN and HISS"}, "the_hole's_capture_is": {"not inverted": "HSE06, DD-r²SCAN and HISS"}, "range_of_λ_among_the_hybrids_as_percent_of_its_mean": 16}, "atoms_in_HSE06": {"orbital_that_takes_the_carrier": "By Löwdin's projections at x = 0.5 and one k-point, which can make like atoms differ, it has 47% on O9 (mostly p) and 20% on O10 (mostly p), and 7% on the half of the atoms that is furthest from the defect.", "bonds_and_near_distances_that_change_most_Å_from_+1_to_0": ["O9–Ga2 2.393 → 2.043", "O9–O10 2.41 → 2.70", "O9–Ga1 2.145 → 2.043", "Al4–O10 2.074 → 1.973", "Al1–O11 1.867 → 1.964", "O3–Al3 2.014 → 1.939", "Al2–O12 1.894 → 1.964"], "columns": "atom | place at x = 0, in Å from the defect's middle | move to x = 1, in Å | moments at x = 0 and 1, in μB | Bader charges likewise", "nearest_atoms": ["Ga1 | 0.03 0.02 -1.44 | 0.00 0.03 0.06 | 0.00 0.00 | 2.04 2.04", "Ga2 | -0.03 -0.02 1.44 | 0.06 0.07 -0.07 | 0.01 0.00 | 2.02 2.04", "O1 | -0.95 -1.42 2.19 | 0.02 0.04 -0.02 | 0.00 0.00 | -1.60 -1.62", "O2 | -0.73 -1.50 -2.20 | 0.01 0.01 0.01 | 0.00 0.00 | -1.61 -1.62", "O3 | 1.72 -0.02 2.13 | 0.03 -0.04 0.05 | 0.02 0.00 | -1.59 -1.62", "O4 | -0.70 1.59 2.15 | -0.02 0.00 0.04 | 0.01 0.00 | -1.59 -1.62", "O5 | -0.91 1.47 -2.19 | -0.01 0.01 -0.01 | 0.01 0.00 | -1.60 -1.62", "O6 | 1.76 0.17 -2.20 | -0.01 0.00 0.01 | 0.00 0.00 | -1.61 -1.62", "O7 | -1.44 0.06 0.01 | -0.04 -0.01 -0.01 | 0.01 0.00 | -1.56 -1.58", "O8 | 0.78 -1.20 -0.01 | 0.01 -0.06 0.00 | 0.01 0.00 | -1.55 -1.58", "O9 | 0.85 1.53 -0.15 | -0.07 -0.17 0.15 | 0.60 0.00 | -1.11 -1.58", "Al1 | 2.56 1.44 -0.89 | -0.12 0.00 0.04 | 0.01 0.00 | 2.59 2.59", "Al2 | 0.01 2.90 0.88 | 0.02 -0.08 -0.04 | 0.01 0.00 | 2.59 2.59", "O10 | 1.65 2.69 -2.12 | 0.04 0.01 -0.06 | 0.23 0.00 | -1.54 -1.72", "Al3 | 2.42 -1.33 3.49 | 0.00 0.01 0.00 | 0.00 0.00 | 2.59 2.59", "Al4 | 2.42 1.39 -3.54 | 0.00 0.04 0.04 | 0.00 0.00 | 2.59 2.59", "O11 | 3.90 1.43 -2.19 | -0.01 0.01 0.01 | 0.00 0.00 | -1.73 -1.72", "O12 | -0.71 4.08 2.17 | 0.01 -0.01 -0.01 | 0.00 0.00 | -1.73 -1.72"]}, "curves_in_HSE06": {"columns": "x | Q in u½Å | the cell's energy in eV above its own minimum, of Ga_Al–Ga_Al(+1) | of Ga_Al–Ga_Al(0). Brackets mark a point that the curve leaves out, as one charge's electrons are changing their state there or before it, and a dash one that wasn't obtained.", "points": ["-1.62 | -3.13 | 2.615 | 8.005", "-1.21 | -2.33 | 1.411 | 5.670", "-0.81 | -1.56 | 0.612 | 3.819", "-0.42 | -0.82 | 0.163 | 2.396", "0.00 | 0.00 | 0.000 | 1.207", "0.25 | 0.48 | 0.050 | 0.692", "0.50 | 0.97 | 0.182 | 0.315", "0.75 | 1.45 | (0.324) | 0.081", "1.00 | 1.93 | (0.325) | 0.000", "1.33 | 2.57 | (0.477) | 0.158", "1.64 | 3.17 | (0.931) | 0.630", "1.93 | 3.72 | (1.721) | 1.441", "2.20 | 4.25 | (2.914) | 2.656"]}, "host_crystal": {"primitive_cell_Å": ["-4.7596 0.0000 0.0000", "2.3798 -4.1219 0.0000", "-2.3798 1.3740 4.3321"], "supercell_matrix": [[-2, -3, -1], [0, 2, -1], [3, 0, -1]], "nearest_image_Å": 12.7, "means_over_directions_in_r²SCAN": {"optical_permittivity": 3.1, "static_permittivity": 10.1, "mean_longitudinal_optical_phonon_meV": 108}, "masses_of_one_band_and_valley_in_HSE06": {"electron": {"density_of_states": 0.38, "harmonic_mean": 0.38}, "hole": {"density_of_states": 2.1, "harmonic_mean": 0.9}}}, "notes_on_the_results": {"notes_with_values_in_HSE06_unless_they_name_another_method": ["In r²SCAN a carrier spread over the cell on relaxing, so there are no values."]}, "run_times": ["HSE06 relaxation and search for lower electronic states in our DFT code, 3 runs (190 atoms): 18 to 27 s each on one H100.", "HSE06 in our DFT code: both charges' relaxations, the points of both curves, and the searches for lower electronic states (190 atoms): 165 s on one H100.", "HSE06 relaxation of the perfect supercell, and band edges in the primitive cell, in our DFT code (190 atoms): 22 s on one H200.", "HSE06 electron–phonon couplings with the band edges in our DFT code (190 atoms): 80 s on one H100.", "DD-r²SCAN in our DFT code: both charges' relaxations, the points of both curves, and the searches for lower electronic states (190 atoms): 301 s on one H100.", "DD-r²SCAN relaxation of the perfect supercell, and band edges in the primitive cell, in our DFT code (190 atoms): 14 s on one H200.", "HISS in our DFT code: both charges' relaxations, the points of both curves, and the searches for lower electronic states (190 atoms): 354 s on one H100.", "HISS relaxation of the perfect supercell, and band edges in the primitive cell, in our DFT code (190 atoms): 28 s on one H200.", "r²SCAN in our DFT code: both charges' relaxations, the points of both curves, and the searches for lower electronic states (190 atoms): 461 s on 32 vCPUs (Intel Xeon 6975P-C).", "r²SCAN relaxation of the perfect supercell, and band edges in the primitive cell, in our DFT code (190 atoms): 12 s on 32 vCPUs (AMD EPYC)."]}